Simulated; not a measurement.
{"fragment": "Rh(cyclo[CCHCHCHCH])", "formula": "RhC5H4", "face": "RhAl(110)", "about": "Part of a network of reactions for the thermal atomic layer deposition of RhAl on itself. The slab was cut from the crystal at rev-vdW-DF2's lattice (a = 2.990 Å), and is 6.4 Å thick, with its lowest 50% of atoms held and Al and Rh outermost. In rev-vdW-DF2 it had the lowest surface energy of 8 endings of 5 low-index faces that aren't polar, each in its smallest cell, at chemical potentials midway between those of the film's equilibria with its two neighbouring solids. In rev-vdW-DF2's tests of this slab with Cl, CO and an adatom, a finer k-mesh than the energies' moved an energy of adsorption by up to 0.04 eV (2.3%), a wider cell (where the site was the same) by 0.009 eV (0.5%), and more held layers by 0.06 eV (3.7%), where the percentages are of those energies' mean size.", "method": "Plane-wave PAW DFT. rev-vdW-DF2 made the structures and vibrations, from starts that learned potentials proposed, and r²SCAN+rVV10, optB88-vdW and RPBE are single points on those structures. optB88-vdW is close kin to rev-vdW-DF2, so their agreement shows little, and RPBE has no dispersion, so it binds large fragments too weakly. A star marks what is adsorbed. Each fragment is alone in its cell on a clean face, where a film that grows is crowded and rough. Energies are electronic, with no zero-point energy unless they say so. The slab is Al32Rh32, with its lowest 32 atoms held, in a cell of 1.01 nm² by 25 Å, with a dipole correction. Its k-mesh is 2×2 shifted for structures and 3×3 for energies, which are extrapolated from a Gaussian smearing of 0.2 eV. Each energy had a search for lower electronic states. rev-vdW-DF2's also tested for a magnet, and the other methods have spin only where it found one. Free molecules and solids were relaxed in rev-vdW-DF2 too, in cells and meshes of their own, and each method has one cutoff for them and the slab. Atoms count as bonded within 1.22 times the sum of their covalent radii plus 0.1 Å, and hollows of different stacking aren't told apart. Wavenumbers are with the slab held still, so by the reduced mass the stretch of a bond to one of its atoms is too low, by up to about half where that atom is much the lighter.", "search": "The learned potential PET-MAD relaxed 112 starts, which were made by docking it at random sites. It then tried 96 changes to the lowest. Another learned potential relaxed 144 more starts. DFT relaxed 5 of the proposed structures.", "known_errors": ["Against 9 binding energies of H, O and small molecules on Ru, Rh and Ir, derived from measurements, the mean absolute error was 0.33 eV (29% of the mean size) in rev-vdW-DF2, 0.49 (43%) in r²SCAN+rVV10, 0.33 (29%) in optB88-vdW and 0.29 (25%) in RPBE. In rev-vdW-DF2, all of them were too strong. RPBE's error is mostly that of NH₃ and two alkanes, which it binds too weakly or not at all. In rev-vdW-DF2, 7 differences between them of over 0.2 eV (0.61 on average) were 25% off, and 100% had the right sign. So rev-vdW-DF2 missed our pass mark (0.2 eV and 25%, with differences under 50% off and 85% right in sign). Trends between faces are barely tested. No measured case had a halogen, a precursor or a large ligand, or was on Mo or a compound.", "In all 26 whole reactions that were checked against tabulated enthalpies (of metal halides, carbonyls and RuO₄), all four methods put the way from the gaseous precursor to the film too far uphill, by a mean 1.6 to 1.9 eV a molecule (47% to 57% of the mean size). Their spread doesn't show this error, and how it's shared among the steps is unknown.", "A random 75 early fragments were searched again, about three times as hard and from another seed. In rev-vdW-DF2 that found a state over 0.1 eV lower (3% of a mean formation energy) in 6 of them, by at most 0.8 eV. The larger ones among them had had about 50 to 65 starts on PET-MAD, where later ones have 112."], "formation_energy_eV": {"reaction": "Rh(solid) + 5 CH4(g) → Rh(cyclo[CCHCHCHCH])* + 8 H2(g)", "rev-vdW-DF2": 6.27, "r²SCAN+rVV10": 6.92, "optB88-vdW": 6.28, "RPBE": 7.5, "range": "1.23 eV, 18% of their mean size (0.65 eV without RPBE)", "signs": "agree"}, "in_rev-vdW-DF2": {"bonded": "Rh to 2 Al and 2 Rh; C to 1 Rh", "bonds_to_the_slab_Å": {"Rh1–Al(s)": [2.37, 2.48], "Rh1–Rh(s)": [2.75, 3.01], "C2–Rh(s)": [2.12]}, "own_bonds_Å": {"Rh1–C2": 2.26, "Rh1–C3": 2.23, "C2–C3": 1.46, "Rh1–C5": 2.25, "C3–C5": 1.43, "Rh1–C7": 2.28, "C5–C7": 1.43, "Rh1–C9": 2.26, "C2–C9": 1.48, "C7–C9": 1.42}, "bader_charge_e": -0.95, "bader_charges_e": {"Rh1": -0.59, "C2": -0.25, "C3": -0.07, "C5": -0.09, "C7": -0.08, "C9": -0.1}, "work_function_eV": {"clean": 5.05, "with_it": 4.32}, "d_band_centre_of_the_bonded_atoms_when_clean_eV": -1.61, "largest_move_of_a_slab_atom_Å": 0.23, "wavenumbers_cm-1": "65 85 110 150 186 198 282 299 334 511 546 751 777 782 798 843 863 979 1022 1035 1082 1121 1252 1294 1369 1379 3075 3125 3139 3149", "poses_and_their_eV_above_it_on_the_structures_mesh": [["Rh to 2 Al and 2 Rh; C to 1 Rh", 0.0], ["Rh to 2 Al and 2 Rh; C to 1 Al and 1 Rh; C to 1 Rh (×2)", 0.02], ["Rh to 2 Al and 1 Rh; C to 1 Rh", 0.08], ["Rh to 2 Al and 2 Rh; C to 1 Rh (×2)", 0.29]], "structure_Å": "Rh1 0.00 0.00 1.74; C2 -2.06 -0.92 1.88; C3 -2.01 0.31 2.66; H4 -2.63 1.19 2.51; C5 -1.05 0.19 3.72; H6 -0.81 0.96 4.45; C7 -0.49 -1.13 3.66; H8 0.24 -1.55 4.34; C9 -1.10 -1.80 2.57; H10 -0.88 -2.83 2.29; Al(s) 1.24 1.33 0.05; Al(s) -0.52 -1.28 -0.19; Rh(s) -1.41 1.35 -0.20; Rh(s) 2.06 -1.16 -0.13; Rh(s) -3.08 -1.11 0.03"}, "run_times": ["a search for a fragment's poses with the learned potential PET-MAD (74 atoms): 378 s on 16 vCPUs (AMD EPYC).", "relaxations with a learned potential, and not DFT (74 atoms): 21 s on one shared H100.", "rev-vdW-DF2 relaxation of a slab, 6 runs (64 to 74 atoms): 21 to 490 s each on 16 vCPUs (AMD EPYC, Intel Xeon).", "rev-vdW-DF2 single point on a slab, with a search for lower electronic states, 4 runs (64 to 74 atoms): 12 to 153 s each on 16 vCPUs (AMD EPYC).", "r²SCAN+rVV10 single point on a slab, with a search for lower electronic states, 2 runs (64 to 74 atoms): 72 to 79 s each on 16 vCPUs (AMD EPYC).", "optB88-vdW single point on a slab, with a search for lower electronic states, 2 runs (64 to 74 atoms): 21 to 39 s each on 16 vCPUs (AMD EPYC).", "RPBE single point on a slab, with a search for lower electronic states, 2 runs (64 to 74 atoms): 18 to 20 s each on 16 vCPUs (AMD EPYC).", "rev-vdW-DF2 force constants of an adsorbate by finite differences in the DFT code, 2 runs (74 atoms): 282 to 294 s each on 16 vCPUs (AMD EPYC)."]}